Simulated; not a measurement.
{"formula": "Nb3Ru4Ge", "space_group": "R-3m", "property": "orbital make-up of the electronic states", "method": {"name": "r²SCAN, with Löwdin's projections of the states", "program": "our DFT code", "known_error": "In our tests on 61 crystals, our DFT code and VASP agreed within 0.05 eV on a centre and 1 point on a share nine times in ten, but another choice of orbitals often changes a share by 10 to 60% of itself, and typically moves a centre by 0.1 eV, or by 0.3 for an early metal's d and 0.7 for a metal's p."}, "notes": ["Our DFT code projects the states on free atoms' orbitals, made orthogonal by Löwdin's method, and our own script averages over energy, so counts and shares are approximate.", "A shell's centre is the mean energy of the middle 80% of its filled states, over all its element's atoms, and its marks are the means around their 10% and 90% points. Its count includes its share of the bonds, so a formally empty shell has one too.", "Energies are from the Fermi level, and states are counted down to −12 eV, or −17 for Nb 4d, Ge 4s and Ge 4p. A shell may have gaps between its marks, so its centre is a mean and needn't be a level. Weight in a distant band can pull a mark far out, and the centre too.", "Densities of states are of both spins, and are converged to about 5%, except beside narrow peaks and in dips. Those at the Fermi level are averaged over about 0.1 eV, so beside a steep edge they take in its tail.", "The rest of the states lies in shells that aren't named, such as most elements' outer s, or in no orbital, as between the atoms. Most metals' empty p shells aren't projected on, so their neighbours' counts and shares take in part of that weight."], "caution": "The crystal's structure or ground state is in some doubt; see the notes after the results.", "structure": {"cell": {"a": 4.372, "c": 22.02}, "sites": [["Nb", "3a", 0, 0, 0], ["Nb", "6c", 0, 0, 0.2502], ["Ru", "6c", 0, 0, 0.1277], ["Ru", "6c", 0, 0, 0.3824], ["Ge", "3b", 0, 0, 0.5]], "relaxed_in": "r²SCAN", "starting_structure": "a calculated one from the Alexandria database"}, "values": {"filled_shells": {"Nb 4d": {"electrons_per_atom": 4.0, "centre_eV": -3.38, "lower_mark_eV": -5.5, "upper_mark_eV": -0.8}, "Ru 4d": {"electrons_per_atom": 7.3, "centre_eV": -3.33, "lower_mark_eV": -5.3, "upper_mark_eV": -1.4}, "Ge 4s": {"electrons_per_atom": 1.3, "centre_eV": -10.24, "lower_mark_eV": -11.1, "upper_mark_eV": -4.0}, "Ge 4p": {"electrons_per_atom": 2.8, "centre_eV": -4.88, "lower_mark_eV": -6.5, "upper_mark_eV": -1.7}}, "states_at_the_fermi_level_per_eV_per_atom": 0.71, "mean_states_per_eV_per_atom_in_ranges_from_the_fermi_level": {"−1.5 to 0 eV": 0.5, "−0.3 to 0 eV": 0.57, "0 to 0.3 eV": 0.9, "0 to 1.5 eV": 1.17}, "shares_at_the_fermi_level_percent": {"Ru 4d": 47, "Nb 4d": 46, "Ge 4p": 2, "Ge 4s": 1, "the rest": 4}, "states_at_the_fermi_level_per_eV_per_atom_of_its_element": {"Nb 4d": 0.88, "Ru 4d": 0.67, "Ge 4s": 0.046, "Ge 4p": 0.12}}, "ground_state": {"method": "r²SCAN", "program": "our DFT code", "energy_above_hull_meV_per_atom": 59, "magnetic_order": "ferromagnetic"}, "notes_on_the_results": {"notes": ["Within 1.5 eV of the Fermi level the density of states, per eV and atom and averaged over about 0.1 eV, is highest (1.65) at +0.85 eV. Within 1.5 eV of the Fermi level it is lowest (0.28) at −0.90 eV.", "The remaining notes are on the crystal's structure and ground state.", "DFT often gives a metal weak moments that the real one lacks, so this one's may not be real.", "The ground state leaves out spin–orbit coupling, which is strong on Ru, and can change or remove the moments, and with them the order and any gap."]}, "run_times": {"this_property": ["Our DFT code, r²SCAN single point with density of states (8 atoms, 10×10×10 k-mesh, 18×18×18 k-mesh for the density of states, spin-polarised): 76 s on 16 vCPUs (AMD EPYC)."]}}